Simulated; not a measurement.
{"formula": "Pb2Ti3O8", "space_group": "C2/m", "property": "point defect", "of": {"defect": "O vacancy", "site": ["O", "8j", 0.0905, 0.2273, 0.8908]}, "method": {"name": "DD-RSH-CAM supercell at one k-point, with the atoms held where r²SCAN+rVV10 left them after a search in PBEsol, and corrected for its size", "program": "VASP 6.6.1, with our DFT code for the band gap and the permittivities, and pydefect 0.10.1 for the correction", "known_error": "Seven anion vacancies' levels were 0.2 eV from measured ones on average."}, "notes": ["The remaining notes are on the crystal's structure and ground state.", "The gap in r²SCAN+rVV10 is typically 20 to 30% too narrow, by our tests."], "caution": "Some of these results are doubtful; see the notes after them.", "values": {"host_band_gap_eV": 3.67, "stable_charges": [2, 1, 0], "further_charges_may_be_stable": true, "transition_levels": [{"charges": "+2/+1", "above_valence_band_eV": 2.57, "below_conduction_band_eV": 1.1}, {"charges": "+1/0", "above_valence_band_eV": 3.33, "below_conduction_band_eV": 0.34}]}, "structure": {"cell": {"a": 12.214, "b": 5.999, "c": 5.133, "beta": 109.71}, "sites": [["Pb", "4i", 0.2933, 0, 0.8368], ["Ti", "2a", 0, 0, 0], ["Ti", "4h", 0, 0.2591, 0.5], ["O", "4i", 0.0874, 0, 0.3974], ["O", "4i", 0.4022, 0, 0.5365], ["O", "8j", 0.0905, 0.2273, 0.8908]], "relaxed_in": "r²SCAN+rVV10", "starting_structure": "a calculated one, made by putting other elements into a structure from the Materials Project or the Crystallography Open Database and relaxing it with the learned potential PET-OMat"}, "ground_state": {"method": "r²SCAN+rVV10", "program": "our DFT code", "energy_above_hull_meV_per_atom": 39, "magnetic_order": "none"}, "notes_on_the_results": {"notes": ["Charges from +2 to 0 were calculated, in a supercell of 65 atoms whose images lie 9.7 Å apart. There, at one mean-value k-point, away from Γ, VASP relaxed eight defect structures with PBEsol, and then, with r²SCAN+rVV10, the best at each charge that the defect held. A relaxation stops, often at its first step in the second functional, once it is predicted to gain under 4 meV more in the first or 8 meV in the second, and that gain is counted. One that runs out of steps may have up to 50 meV left. The size correction (after Kumagai and Oba) uses a static permittivity of 27 to 83 by axis. Of three sites it is on the one that is lowest at a charge of +2, by 0.56 and 0.57 eV in PBEsol. Its other charges were started only there, and on another site its levels may differ.", "VASP then ran DD-RSH-CAM on three of the defect's structures and on the perfect cell, with the atoms held. Those are the states that were stable in r²SCAN or might become so, and the hybrid hasn't tested any other charge. The valence-band top is the perfect cell's highest level, moved by r²SCAN's step from its k-point to the true top, and the gap of 3.7 eV is DD-RSH-CAM's by our DFT code. These values leave out spin–orbit coupling, which narrows the ground state's gap by 0.06 eV. DD-RSH-CAM's share of exact exchange falls from 100% at short range to 18% at long range, which is the inverse of the crystal's electronic permittivity, and is half way between at 0.4 Å. Where a band edge is made of d levels whose shell isn't full, DD-RSH-CAM's gap can be far too wide: by 1 to 3 eV in the monoxides from MnO to NiO (Liu et al., 2020, J. Phys.: Condens. Matter 32, 015502). In our tests it is 0.7 eV too wide in TiO₂, whose shell is empty, and in LiCoO₂, whose cobalt has no moment, it is 6.5 eV where HSE06 gives 4.2.", "As the Fermi level rises through the gap, the defect's charge goes from +2 to +1, then 0. (+2/+1) lies 2.57 eV above the valence-band top and 1.10 eV below the conduction-band bottom. (+1/0) lies 3.33 eV above the valence-band top and 0.34 eV below the conduction-band bottom. No negative state was found to be stable in the gap.", "Counting from the valence-band top, the study from r²SCAN+rVV10's energies, in HSE06's gap of 2.8 eV, has (+2/0) at 2.32 eV. That puts (+2/0) 0.50 eV below HSE06's conduction-band bottom.", "At a charge of +2, its 2 nearest Ti (at first 1.95 Å away) move about 0.3 Å outwards, and its nearest Pb (at first 2.30 Å away) moves about 0.1 Å outwards. At a charge of +1, with one unpaired electron and 92% of the atoms' spin on one Ti, its 2 nearest Ti (at first 1.95 Å away) move about 0.3 Å outwards, and its nearest Pb (at first 2.30 Å away) moves about 0.05 Å outwards. At a charge of 0, its 2 nearest Ti (at first 1.95 Å away) move about 0.15 Å outwards, and its nearest Pb (at first 2.30 Å away) moves about 0.25 Å inwards.", "At a charge of +1, DD-RSH-CAM leaves a force of 1.2 eV/Å, net of any in the perfect cell, on an atom, so that state might gain up to some tenths of an eV by relaxing.", "No run was made at a negative charge, since the search stops where PBEsol shows no level of the defect's own for more electrons, so such a state isn't ruled out."]}, "run_times": {"this_property": ["Our DFT code, r²SCAN DFPT permittivity and Born charges with their ground state (13 atoms, 84 k-points, further k-points of its own for the field's response): 13 s on 16 vCPUs (AMD EPYC).", "Our DFT code, RPA@r²SCAN dielectric matrix at one q-point with its ground state (13 atoms, 4 k-points, 738 empty bands, 150 eV screening cutoff): 10 s on 16 vCPUs (AMD EPYC).", "Our DFT code, DD-RSH-CAM single point (13 atoms, 60 k-points): 51 s on 16 vCPUs (AMD EPYC).", "Our DFT code, r²SCAN single point, 2 runs (13 atoms): 8 s (60 k-points) and 14 s (240 k-points) on 4 vCPUs (Intel Xeon 6975P-C).", "Our DFT code, r²SCAN single point with band energies, 3 runs (13 atoms): from 10 s (60 k-points, bands at 10 k-points) to 32 s (60 k-points, bands at 116 k-points) on 4 vCPUs, summing to 56 s.", "Our DFT code, HSE06 single point (13 atoms, 60 k-points): 39 s on 16 vCPUs (AMD EPYC).", "Our DFT code, r²SCAN DFPT Γ-point phonons, permittivity and Born charges with their ground state (13 atoms, 84 k-points, further k-points of its own for the field's response): 1.9 min on 4 vCPUs (Intel Xeon Platinum 8488C).", "pydefect, finite-size charge corrections, 12 runs: 2 to 6 s each on 4 vCPUs, summing to 29 s.", "Its runs, timed or not, include those on the perfect crystal, and the semilocal search for the defect's structures."]}}